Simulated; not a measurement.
{"material": "VPt₂ on InAlAs₂(001)", "family": "metallic compounds on III–V and II–VI semiconductors", "design": {"semiconductor": "InAlAs2", "face": "(001)", "contact": "VPt2"}, "name": "VPt₂ on InAlAs₂(001)", "semiconductor": "InAlAs2", "semiconductor_face": "(001)", "contact": "VPt2", "contact_structure": "relaxed from COD 1538092", "contact_space_group": "Immm", "spin": "none, so any magnetic order is left out", "terminating_element": null, "segregated_element": null, "method": "Periodic cells of alternating semiconductor and contact, each with two interfaces and its own orientation of the contact, which takes the strain. The learned potential PET-MAD chose each cell's endings and arrangement. Our DFT code then relaxed all but the semiconductor's middle in r²SCAN (PAW, 480 eV). A barrier joins r²SCAN's Fermi level to the bulk's HSE06 band edges through the electrostatic potential in that middle, with spin–orbit coupling in the valence edge. It and the interface energy are means of the cell's two interfaces. The interface energy is against the bulk semiconductor and the strained contact, whose strain energy is the learned potential's, at the chemical potentials given, which are in the middle of any range that is left free, and against the pure element for any added atoms. That with no reservoir has each cell at the potentials that favour it least, of those that the two crystals allow with the difference between the two mixed elements held as given. A relaxation has settled once its forces are under 0.12 eV/Å and the next step promises under 0.03 eV, or once they are under 0.35 eV/Å and two steps have gained under 0.03 eV.", "check_against_measurements": {"summary": "This method failed its comparison with measurements on such contacts. Against 47 published barriers of cleanly laid contacts on III–V crystals, nearly all pure metals and two on an antimony-covered face, it was 0.30 eV off (root mean square), and 0.19 eV too low on average. The difference between two contacts on one crystal was 0.22 eV off, which is worse than the 0.17 eV of predicting none, though the difference between two semiconductors under one metal did beat that. These compounds, the ordered alloys and interface energies are unchecked. So these values are this method's, and aren't known to be a real contact's.", "properties": {}}, "notes": ["arsenic's chemical potential is against its layers as r²SCAN relaxed them, which lie much further apart than in grey arsenic", "every interface is clean and at 0 K; the search lets the outer 3 to 4 Å of each crystal mix, which for a reactive metal can take up most or all of the contact, as that may be only 11 Å thick", "the search is short and can miss the lowest arrangement, and the barriers have no image lowering or band bending", "the k-mesh is shifted to leave out the zone's centre, so states at a band's very edge aren't sampled; a negative barrier means that the Fermi level lies in the band, and its size is rough", "VASP supplied the band edges' small steps from the k-mesh to the true extrema, and the spin–orbit shift", "the two mixed elements' chemical potentials differ as the energies of formation of InAs and AlAs do, or as nearly as the contact allows", "InAlAs₂ is an ordered crystal, which stands for the alloy with equal parts"], "caution": "Some of these results are doubtful; see the notes after them.", "electron_barrier_eV": 0.69, "hole_barrier_eV": 0.67, "hse06_band_gap_eV": 1.36, "interface_energy_J_per_m2": 0.64, "interface_energy_with_no_reservoir_J_per_m2": 1.29, "values_are": "means over the cells", "cells_without_a_result": 0, "barrier_standard_error_eV": 0.1, "barrier_standard_error_is": "from the difference between a cell's two interfaces", "chemical_potentials_against_the_elements_eV": {"In": -0.37, "Al": -0.85, "As": -0.37, "V": -0.9, "Pt": -0.45}, "cells": [{"contact_face": "(001)", "contact_strains_percent": [2.5, -2.1], "area_angstrom2": 103.6, "formula": "Al31As47In24Pt79V30", "electron_barrier_eV": 0.85, "hole_barrier_eV": 0.51, "interface_energy_J_per_m2": 0.63, "rough_electron_barriers_at_the_semiconductors_upper_and_lower_faces_from_the_field_in_its_middle_eV": [0.95, 0.75], "k_mesh": [4, 2, 1], "largest_force_eV_per_angstrom": 0.044, "relaxation_settled": true, "thickest_mixed_layer_angstrom": 2.6, "contact_atoms": 109, "contact_atoms_over_3.6_angstrom_from_the_semiconductors": 60, "structure_from_the_learned_potential": {"lattice_angstrom": [[4.156, 8.311, 0.0], [-8.311, 8.311, 0.0], [-0.59, 0.914, 39.463]], "species": ["V", "V", "V", "V", "V", "V", "V", "V", "V", "V", "Pt", "Pt", "Pt", "Pt", "Pt", "Pt", "Pt", "Pt", "Pt", "Pt", "Al", "Al", "Pt", "Al", "Al", "Al", "Pt", "Pt", "Pt", "As", "Al", "Al", "Pt", "Pt", "Pt", "As", "Pt", "Pt", "As", "As", "Pt", "As", "As", "As", "In", "In", "In", "In", "In", "In", "As", "As", "As", "As", "As", "As", "Al", "Al", "Al", "Al", "Al", "Al", "As", "As", "As", "As", "As", "As", "In", "In", "In", "In", "In", "In", "As", "As", "As", "As", "As", "As", "Al", "Al", "Al", "Al", "Al", "Al", "As", "As", "As", "As", "As", "As", "In", "In", "In", "In", "In", "In", "As", "As", "As", "As", "As", "As", "Al", "Al", "Al", "Al", "Al", "Al", "As", "As", "As", "As", "As", "As", "In", "In", "In", "In", "In", "In", "As", "As", "As", "Pt", "Pt", "Pt", "As", "Al", "Al", "Pt", "Pt", "Pt", "Al", "Pt", "Pt", "Al", "Al", "Pt", "Al", "Pt", "Pt", "Pt", "Pt", "Pt", "Pt", "Pt", "Pt", "Pt", "Pt", "V", "V", "V", "V", "V", "V", "V", "V", "V", "V", "Pt", "Pt", "Pt", "Pt", "Pt", "Pt", "Pt", "Pt", "Pt", "Pt", "Pt", "Pt", "Pt", "Pt", "Pt", "Pt", "Pt", "Pt", "Pt", "Pt", "V", "V", "V", "V", "V", "V", "V", "V", "V", "V", "Pt", "Pt", "Pt", "Pt", "Pt", "Pt", "Pt", "Pt", "Pt", "Pt", "Pt", "Pt", "Pt", "Pt", "Pt", "Pt", "Pt", "Pt", "Pt", "Pt"], "cartesian_positions_angstrom": [[-2.972, 13.662, -17.422], [-1.259, 2.127, -17.37], [0.733, 6.349, -17.372], [-6.183, 11.984, -17.345], [-1.622, 11.046, -17.379], [-4.988, 9.454, -17.339], [-4.227, 16.234, -17.286], [-0.455, 8.733, -17.26], [-3.822, 6.964, -17.24], [-2.522, 4.616, -17.159], [-6.186, 7.357, -15.999], [0.698, 10.846, -15.912], [1.865, 8.377, -15.853], [-0.873, 13.113, -15.872], [-2.812, 9.092, -15.905], [-1.428, 6.641, -15.813], [2.884, 5.741, -15.792], [-7.162, 10.046, -15.848], [-3.732, 11.736, -15.764], [0.166, 4.343, -15.708], [-1.219, 2.075, -14.548], [-3.211, 13.854, -14.445], [-3.961, 6.891, -14.435], [0.83, 6.591, -14.372], [-5.666, 8.876, -14.123], [-5.949, 12.033, -14.287], [4.133, 8.035, -14.268], [-0.486, 8.977, -14.259], [-2.305, 4.377, -14.196], [-2.365, 10.655, -13.921], [-4.646, 4.699, -13.311], [-1.823, 7.086, -13.346], [2.877, 6.013, -12.958], [-7.495, 10.455, -12.986], [-6.122, 6.825, -12.606], [-0.449, 4.188, -12.524], [-4.52, 10.452, -12.676], [-2.573, 12.408, -12.09], [-3.992, 8.05, -12.123], [4.405, 8.206, -11.834], [0.084, 6.509, -11.943], [-0.085, 8.973, -11.859], [-2.738, 3.959, -11.619], [-4.967, 12.575, -11.404], [-1.957, 10.466, -10.33], [-2.047, 14.169, -10.118], [1.953, 10.006, -10.193], [-6.318, 10.433, -10.38], [-2.1, 6.237, -10.246], [2.263, 6.847, -10.295], [-4.156, 10.297, -8.72], [0.079, 6.28, -8.675], [-0.028, 2.102, -8.672], [-4.129, 6.227, -8.56], [-4.129, 14.564, -8.552], [-0.034, 10.43, -8.472], [0.034, 12.486, -7.167], [-4.17, 8.333, -7.258], [-4.183, 12.394, -7.321], [0.03, 0.036, -7.247], [0.03, 4.186, -7.31], [-0.032, 8.319, -7.234], [-2.108, 12.47, -5.918], [-6.227, 8.322, -5.893], [-6.228, 12.455, -5.927], [2.081, 8.315, -5.919], [-2.017, 4.164, -5.897], [-2.102, 8.301, -5.895], [-2.078, 10.389, -4.298], [-6.233, 6.233, -4.298], [-6.233, 10.389, -4.298], [2.078, 6.233, -4.298], [2.078, 10.389, -4.298], [-2.078, 6.233, -4.298], [0.0, 10.389, -2.695], [-4.156, 6.233, -2.695], [-4.156, 10.389, -2.695], [-4.156, 14.545, -2.695], [0.0, 2.078, -2.695], [0.0, 6.233, -2.695], [0.0, 12.467, -1.348], [-4.156, 8.311, -1.348], [-4.156, 12.467, -1.348], [0.0, 0.0, -1.348], [0.0, 4.156, -1.348], [0.0, 8.311, -1.348], [-2.078, 12.467, 0.0], [-6.233, 8.311, 0.0], [-6.233, 12.467, 0.0], [2.078, 8.311, 0.0], [-2.078, 4.156, 0.0], [-2.078, 8.311, 0.0], [-2.078, 10.389, 1.603], [-6.233, 6.233, 1.603], [-6.233, 10.389, 1.603], [2.078, 6.233, 1.603], [2.078, 10.389, 1.603], [-2.078, 6.233, 1.603], [0.0, 10.389, 3.206], [-4.156, 6.233, 3.206], [-4.156, 10.389, 3.206], [-4.156, 14.545, 3.206], [0.0, 2.078, 3.206], [0.0, 6.233, 3.206], [0.0, 12.467, 4.554], [-4.156, 8.311, 4.554], [-4.156, 12.467, 4.554], [0.0, 0.0, 4.554], [0.0, 4.156, 4.554], [0.0, 8.311, 4.554], [-2.119, 12.495, 5.891], [-6.195, 8.41, 5.909], [-6.223, 12.466, 6.016], [2.054, 8.195, 5.895], [-2.072, 4.144, 5.908], [-2.066, 8.234, 5.811], [-2.65, 10.314, 7.255], [-1.7, 1.997, 7.385], [-1.737, 6.24, 7.508], [-2.187, 14.611, 7.492], [-6.281, 10.381, 7.748], [1.759, 6.192, 7.78], [-0.335, 10.612, 8.594], [4.036, 7.372, 8.817], [-4.035, 6.68, 8.896], [-0.202, 5.544, 9.562], [-0.009, 2.001, 9.509], [1.512, 9.616, 9.818], [-4.425, 12.544, 9.765], [-0.412, 12.67, 9.862], [-3.36, 9.879, 9.826], [-5.745, 10.4, 10.56], [-1.037, 9.64, 10.813], [-4.434, 7.961, 10.89], [0.19, 7.486, 10.92], [-2.744, 5.582, 10.796], [-3.646, 14.584, 10.952], [1.346, 4.214, 10.935], [-1.693, 3.369, 10.866], [-2.387, 12.06, 11.024], [3.547, 8.484, 11.109], [2.149, 6.573, 12.366], [-0.525, 5.21, 12.394], [0.131, 11.762, 12.363], [-1.953, 7.64, 12.458], [-4.785, 12.464, 12.408], [0.158, 2.398, 12.391], [1.493, 9.298, 12.475], [-6.675, 8.356, 12.436], [-5.397, 5.876, 12.418], [-3.411, 9.977, 12.461], [-3.077, 5.512, 13.742], [-3.545, 14.549, 13.76], [-1.038, 9.738, 13.779], [-2.281, 12.093, 13.776], [-4.358, 7.908, 13.805], [-5.643, 10.387, 13.802], [0.187, 7.305, 13.946], [-1.884, 3.12, 13.928], [1.461, 4.508, 13.972], [3.555, 8.629, 13.976], [-2.094, 7.573, 15.147], [-0.004, 11.739, 15.114], [-3.33, 10.035, 15.134], [-5.41, 5.862, 15.113], [-4.553, 12.506, 15.112], [-6.638, 8.33, 15.142], [2.474, 6.659, 15.141], [0.388, 2.506, 15.132], [1.267, 9.269, 15.159], [-0.812, 5.108, 15.126], [-4.372, 7.946, 16.656], [-2.29, 12.106, 16.669], [-5.621, 10.432, 16.652], [-3.543, 14.576, 16.674], [1.446, 4.606, 16.675], [-0.631, 0.452, 16.669], [0.223, 7.163, 16.674], [-1.851, 3.018, 16.669], [-1.028, 9.649, 16.661], [-3.108, 5.485, 16.663], [-6.651, 8.331, 17.991], [-4.566, 12.478, 17.994], [0.421, 2.528, 18.012], [2.482, 6.692, 18.01], [-0.82, 5.102, 18.019], [1.248, 9.263, 18.019], [-2.084, 7.581, 17.997], [0.009, 11.726, 18.001], [-3.326, 10.009, 17.986], [-5.399, 5.848, 17.989], [-4.374, 7.934, 19.325], [-2.285, 12.087, 19.354], [-5.622, 10.437, 19.346], [-3.557, 14.57, 19.358], [1.456, 4.638, 19.373], [-0.634, 0.473, 19.345], [0.21, 7.15, 19.367], [-1.828, 3.009, 19.354], [-1.033, 9.624, 19.35], [-3.086, 5.481, 19.343], [-6.657, 8.353, 20.82], [-4.556, 12.481, 20.905], [0.417, 2.553, 20.901], [2.48, 6.731, 20.92], [-0.807, 5.084, 20.959], [1.262, 9.252, 20.877], [-2.107, 7.537, 20.901], [0.034, 11.722, 20.853], [-3.343, 9.981, 20.858], [-5.389, 5.858, 20.869]]}, "structure_relaxed_in_r2scan": {"lattice_angstrom": [[4.156, 8.311, 0.0], [-8.311, 8.311, 0.0], [-0.601, 0.898, 39.433]], "species": ["V", "V", "V", "V", "V", "V", "V", "V", "V", "V", "Pt", "Pt", "Pt", "Pt", "Pt", "Pt", "Pt", "Pt", "Pt", "Pt", "Al", "Al", "Pt", "Al", "Al", "Al", "Pt", "Pt", "Pt", "As", "Al", "Al", "Pt", "Pt", "Pt", "As", "Pt", "Pt", "As", "As", "Pt", "As", "As", "As", "In", "In", "In", "In", "In", "In", "As", "As", "As", "As", "As", "As", "Al", "Al", "Al", "Al", "Al", "Al", "As", "As", "As", "As", "As", "As", "In", "In", "In", "In", "In", "In", "As", "As", "As", "As", "As", "As", "Al", "Al", "Al", "Al", "Al", "Al", "As", "As", "As", "As", "As", "As", "In", "In", "In", "In", "In", "In", "As", "As", "As", "As", "As", "As", "Al", "Al", "Al", "Al", "Al", "Al", "As", "As", "As", "As", "As", "As", "In", "In", "In", "In", "In", "In", "As", "As", "As", "Pt", "Pt", "Pt", "As", "Al", "Al", "Pt", "Pt", "Pt", "Al", "Pt", "Pt", "Al", "Al", "Pt", "Al", "Pt", "Pt", "Pt", "Pt", "Pt", "Pt", "Pt", "Pt", "Pt", "Pt", "V", "V", "V", "V", "V", "V", "V", "V", "V", "V", "Pt", "Pt", "Pt", "Pt", "Pt", "Pt", "Pt", "Pt", "Pt", "Pt", "Pt", "Pt", "Pt", "Pt", "Pt", "Pt", "Pt", "Pt", "Pt", "Pt", "V", "V", "V", "V", "V", "V", "V", "V", "V", "V", "Pt", "Pt", "Pt", "Pt", "Pt", "Pt", "Pt", "Pt", "Pt", "Pt", "Pt", "Pt", "Pt", "Pt", "Pt", "Pt", "Pt", "Pt", "Pt", "Pt"], "cartesian_positions_angstrom": [[-2.926, 13.69, -17.41], [-1.265, 2.122, -17.374], [0.779, 6.331, -17.361], [-6.19, 12.038, -17.311], [-1.614, 11.107, -17.364], [-4.976, 9.502, -17.331], [-4.203, 16.259, -17.242], [-0.44, 8.771, -17.228], [-3.803, 7.019, -17.222], [-2.494, 4.637, -17.129], [-6.126, 7.428, -16.02], [0.712, 10.839, -15.931], [1.846, 8.364, -15.857], [-0.829, 13.104, -15.847], [-2.787, 9.111, -15.916], [-1.391, 6.7, -15.812], [2.99, 5.797, -15.828], [-7.176, 10.096, -15.843], [-3.789, 11.712, -15.804], [0.054, 4.348, -15.753], [-1.206, 2.062, -14.58], [-3.105, 13.849, -14.506], [-3.941, 6.975, -14.427], [0.872, 6.533, -14.387], [-5.734, 8.869, -14.071], [-5.985, 12.039, -14.328], [4.149, 8.011, -14.288], [-0.473, 9.011, -14.269], [-2.345, 4.389, -14.248], [-2.406, 10.668, -13.943], [-4.682, 4.728, -13.308], [-1.798, 7.113, -13.356], [2.948, 5.881, -13.026], [-7.496, 10.46, -12.988], [-6.095, 6.793, -12.601], [-0.477, 4.185, -12.609], [-4.534, 10.434, -12.63], [-2.608, 12.378, -12.086], [-4.008, 8.048, -12.05], [4.38, 8.191, -11.826], [0.095, 6.472, -11.982], [-0.026, 8.943, -11.853], [-2.772, 4.032, -11.651], [-4.983, 12.525, -11.332], [-1.936, 10.468, -10.31], [-2.079, 14.145, -10.107], [1.926, 10.09, -10.239], [-6.337, 10.343, -10.36], [-2.117, 6.257, -10.25], [2.299, 6.742, -10.34], [-4.157, 10.269, -8.711], [0.084, 6.275, -8.702], [-0.059, 2.079, -8.68], [-4.144, 6.226, -8.555], [-4.146, 14.551, -8.522], [-0.02, 10.434, -8.47], [0.035, 12.488, -7.166], [-4.176, 8.318, -7.238], [-4.193, 12.366, -7.303], [0.01, 0.031, -7.23], [0.017, 4.18, -7.318], [-0.028, 8.312, -7.246], [-2.108, 12.468, -5.914], [-6.239, 8.32, -5.885], [-6.244, 12.451, -5.924], [2.069, 8.312, -5.908], [-2.021, 4.167, -5.893], [-2.095, 8.297, -5.894], [-2.078, 10.389, -4.298], [-6.233, 6.233, -4.298], [-6.233, 10.389, -4.298], [2.078, 6.233, -4.298], [2.078, 10.389, -4.298], [-2.078, 6.233, -4.298], [0.0, 10.389, -2.695], [-4.156, 6.233, -2.695], [-4.156, 10.389, -2.695], [-4.156, 14.545, -2.695], [0.0, 2.078, -2.695], [0.0, 6.233, -2.695], [0.0, 12.467, -1.348], [-4.156, 8.311, -1.348], [-4.156, 12.467, -1.348], [0.0, 0.0, -1.348], [0.0, 4.156, -1.348], [0.0, 8.311, -1.348], [-2.078, 12.467, 0.0], [-6.233, 8.311, 0.0], [-6.233, 12.467, 0.0], [2.078, 8.311, 0.0], [-2.078, 4.156, 0.0], [-2.078, 8.311, 0.0], [-2.078, 10.389, 1.603], [-6.233, 6.233, 1.603], [-6.233, 10.389, 1.603], [2.078, 6.233, 1.603], [2.078, 10.389, 1.603], [-2.078, 6.233, 1.603], [0.0, 10.389, 3.206], [-4.156, 6.233, 3.206], [-4.156, 10.389, 3.206], [-4.156, 14.545, 3.206], [0.0, 2.078, 3.206], [0.0, 6.233, 3.206], [0.0, 12.467, 4.554], [-4.156, 8.311, 4.554], [-4.156, 12.467, 4.554], [0.0, 0.0, 4.554], [0.0, 4.156, 4.554], [0.0, 8.311, 4.554], [-2.117, 12.493, 5.886], [-6.199, 8.419, 5.928], [-6.229, 12.455, 5.997], [2.056, 8.2, 5.914], [-2.072, 4.124, 5.908], [-2.072, 8.203, 5.818], [-2.598, 10.294, 7.258], [-1.594, 2.005, 7.412], [-1.791, 6.201, 7.516], [-2.233, 14.603, 7.46], [-6.364, 10.405, 7.748], [1.629, 6.161, 7.738], [-0.244, 10.553, 8.517], [3.935, 7.113, 8.816], [-4.086, 6.604, 8.923], [-0.264, 5.565, 9.604], [-0.008, 2.273, 9.588], [1.551, 9.584, 9.83], [-4.383, 12.633, 9.783], [-0.382, 12.546, 9.864], [-3.341, 9.95, 9.839], [-5.747, 10.4, 10.545], [-0.994, 9.69, 10.809], [-4.432, 7.999, 10.852], [0.202, 7.497, 10.963], [-2.79, 5.585, 10.819], [-3.673, 14.628, 11.076], [1.385, 4.292, 10.94], [-1.788, 3.322, 11.046], [-2.375, 12.094, 11.075], [3.652, 8.594, 11.015], [2.168, 6.559, 12.36], [-0.551, 5.217, 12.395], [0.108, 11.796, 12.389], [-1.955, 7.653, 12.43], [-4.77, 12.447, 12.45], [0.247, 2.458, 12.416], [1.521, 9.29, 12.472], [-6.644, 8.381, 12.451], [-5.358, 5.908, 12.414], [-3.393, 9.971, 12.458], [-3.049, 5.522, 13.718], [-3.542, 14.59, 13.751], [-1.018, 9.732, 13.761], [-2.275, 12.107, 13.792], [-4.346, 7.932, 13.797], [-5.616, 10.404, 13.858], [0.18, 7.302, 13.92], [-1.866, 3.1, 13.938], [1.481, 4.531, 13.959], [3.59, 8.641, 13.938], [-2.077, 7.589, 15.139], [0.007, 11.757, 15.108], [-3.304, 10.047, 15.132], [-5.39, 5.874, 15.113], [-4.539, 12.525, 15.13], [-6.631, 8.329, 15.146], [2.483, 6.682, 15.124], [0.402, 2.518, 15.125], [1.282, 9.266, 15.127], [-0.806, 5.11, 15.112], [-4.353, 7.957, 16.639], [-2.272, 12.119, 16.661], [-5.604, 10.438, 16.634], [-3.526, 14.582, 16.673], [1.455, 4.616, 16.653], [-0.616, 0.456, 16.647], [0.227, 7.179, 16.651], [-1.851, 3.014, 16.648], [-1.006, 9.671, 16.644], [-3.097, 5.492, 16.649], [-6.65, 8.357, 17.982], [-4.57, 12.513, 17.981], [0.436, 2.537, 18.004], [2.501, 6.702, 17.987], [-0.806, 5.092, 17.998], [1.264, 9.249, 18.016], [-2.067, 7.584, 17.968], [0.019, 11.735, 18.0], [-3.312, 10.027, 17.981], [-5.382, 5.873, 17.971], [-4.346, 7.948, 19.305], [-2.278, 12.103, 19.346], [-5.603, 10.442, 19.329], [-3.536, 14.579, 19.353], [1.465, 4.65, 19.359], [-0.627, 0.49, 19.326], [0.212, 7.153, 19.357], [-1.829, 3.016, 19.344], [-1.033, 9.626, 19.324], [-3.074, 5.497, 19.324], [-6.646, 8.364, 20.784], [-4.561, 12.497, 20.876], [0.433, 2.569, 20.882], [2.494, 6.748, 20.9], [-0.813, 5.082, 20.931], [1.25, 9.254, 20.852], [-2.089, 7.545, 20.896], [0.028, 11.726, 20.814], [-3.318, 10.003, 20.839], [-5.363, 5.879, 20.871]]}}, {"contact_face": "(001)", "contact_strains_percent": [3.9, -3.4], "area_angstrom2": 103.6, "formula": "Al32As48In24Pt74V30", "electron_barrier_eV": 0.63, "hole_barrier_eV": 0.73, "interface_energy_J_per_m2": 0.53, "rough_electron_barriers_at_the_semiconductors_upper_and_lower_faces_from_the_field_in_its_middle_eV": [0.41, 0.84], "k_mesh": [4, 2, 1], "largest_force_eV_per_angstrom": 0.06, "relaxation_settled": true, "thickest_mixed_layer_angstrom": 2.2, "contact_atoms": 104, "contact_atoms_over_3.6_angstrom_from_the_semiconductors": 56, "structure_from_the_learned_potential": {"lattice_angstrom": [[-8.311, 0.0, 0.0], [-4.156, -12.467, 0.0], [-1.583, -5.521, 39.026]], "species": ["V", "V", "V", "V", "V", "V", "V", "V", "V", "V", "Pt", "Pt", "Pt", "Pt", "Pt", "Pt", "Pt", "Pt", "Pt", "Pt", "Al", "Pt", "Al", "Al", "Al", "Al", "Al", "As", "As", "Pt", "As", "Pt", "Pt", "Pt", "As", "As", "As", "In", "In", "In", "In", "In", "In", "As", "As", "As", "As", "As", "As", "Al", "Al", "Al", "Al", "Al", "Al", "As", "As", "As", "As", "As", "As", "In", "In", "In", "In", "In", "In", "As", "As", "As", "As", "As", "As", "Al", "Al", "Al", "Al", "Al", "Al", "As", "As", "As", "As", "As", "As", "In", "In", "In", "In", "In", "In", "As", "As", "As", "As", "As", "As", "Al", "Al", "Al", "Al", "Al", "Al", "As", "As", "As", "As", "As", "As", "In", "In", "In", "In", "In", "In", "As", "As", "As", "As", "As", "As", "Pt", "Pt", "Pt", "Al", "Al", "Al", "Al", "Al", "Pt", "Pt", "Pt", "Pt", "Pt", "Pt", "Al", "Al", "Al", "Pt", "Pt", "Pt", "Pt", "Pt", "Pt", "Pt", "Pt", "Pt", "Pt", "V", "V", "V", "V", "V", "V", "V", "V", "V", "V", "Pt", "Pt", "Pt", "Pt", "Pt", "Pt", "Pt", "Pt", "Pt", "Pt", "Pt", "Pt", "Pt", "Pt", "Pt", "Pt", "Pt", "Pt", "Pt", "Pt", "V", "V", "V", "V", "V", "V", "V", "V", "V", "V", "Pt", "Pt", "Pt", "Pt", "Pt", "Pt", "Pt", "Pt", "Pt", "Pt", "Pt", "Pt", "Pt", "Pt", "Pt", "Pt", "Pt", "Pt", "Pt", "Pt"], "cartesian_positions_angstrom": [[-9.472, -10.831, -16.382], [-3.59, -3.214, -16.374], [-6.465, -7.005, -16.264], [-4.907, -11.935, -16.315], [-2.764, -5.836, -16.318], [-4.424, -0.777, -16.362], [-8.227, -2.085, -16.213], [-5.64, -9.538, -16.32], [-10.27, -8.263, -16.317], [-7.334, -4.547, -16.028], [-2.246, -1.436, -14.792], [-7.306, -11.324, -14.875], [-11.593, -10.048, -14.897], [-4.796, -4.992, -14.755], [-4.187, -7.56, -14.777], [-8.741, -6.6, -14.565], [-5.549, -2.447, -14.707], [-1.66, -4.137, -14.77], [-7.104, -0.206, -14.735], [-6.762, -8.66, -14.169], [-9.054, -9.51, -14.068], [-8.046, -2.521, -13.649], [-4.718, -0.297, -13.651], [-5.298, -10.757, -13.575], [-6.385, -6.363, -13.434], [-2.611, -6.097, -13.316], [-3.538, -3.069, -13.424], [-8.304, -4.675, -12.632], [-3.798, -8.779, -12.616], [-10.498, -10.975, -12.559], [-8.178, -0.432, -12.38], [-5.803, -4.244, -12.187], [-2.378, -0.054, -12.223], [-9.8, -8.149, -12.033], [-7.295, -8.261, -11.67], [-3.365, -4.379, -11.411], [-8.958, -12.458, -11.229], [-6.35, -10.503, -10.38], [-6.235, -6.098, -10.271], [-6.108, -2.304, -10.349], [-2.212, -1.983, -10.304], [-10.366, -6.481, -10.071], [-10.228, -10.023, -10.051], [-8.301, -2.076, -8.799], [-4.196, -10.374, -8.747], [-8.261, -6.129, -8.555], [-4.209, -6.323, -8.564], [-8.202, -10.344, -8.452], [-4.167, -2.114, -8.505], [-8.272, -8.239, -7.201], [-8.309, -4.053, -7.27], [-4.197, -8.385, -7.25], [-4.13, -4.198, -7.234], [-4.178, -0.017, -7.203], [-0.0, -0.004, -7.38], [-10.399, -8.313, -5.919], [-2.055, -4.155, -5.894], [-6.222, -8.31, -5.856], [-6.231, -4.149, -5.91], [-10.441, -12.469, -5.918], [-6.202, -12.472, -5.928], [-10.389, -10.389, -4.298], [-2.078, -6.233, -4.298], [-6.233, -10.389, -4.298], [-6.233, -6.233, -4.298], [-6.233, -2.078, -4.298], [-2.078, -2.078, -4.298], [-8.311, -10.389, -2.695], [-8.311, -6.233, -2.695], [-4.156, -10.389, -2.695], [-4.156, -6.233, -2.695], [-4.156, -2.078, -2.695], [-8.311, -2.078, -2.695], [-8.311, -8.311, -1.348], [-8.311, -4.156, -1.348], [-4.156, -8.311, -1.348], [-4.156, -4.156, -1.348], [-4.156, 0.0, -1.348], [0.0, 0.0, -1.348], [-10.389, -8.311, 0.0], [-2.078, -4.156, 0.0], [-6.233, -8.311, 0.0], [-6.233, -4.156, 0.0], [-10.389, -12.467, 0.0], [-6.233, -12.467, 0.0], [-10.389, -10.389, 1.603], [-2.078, -6.233, 1.603], [-6.233, -10.389, 1.603], [-6.233, -6.233, 1.603], [-6.233, -2.078, 1.603], [-2.078, -2.078, 1.603], [-8.311, -10.389, 3.206], [-8.311, -6.233, 3.206], [-4.156, -10.389, 3.206], [-4.156, -6.233, 3.206], [-4.156, -2.078, 3.206], [-8.311, -2.078, 3.206], [-8.311, -8.311, 4.554], [-8.311, -4.156, 4.554], [-4.156, -8.311, 4.554], [-4.156, -4.156, 4.554], [-4.156, 0.0, 4.554], [0.0, 0.0, 4.554], [-10.416, -8.319, 5.9], [-2.078, -4.154, 5.948], [-6.249, -8.343, 5.886], [-6.228, -4.152, 5.866], [-10.385, -12.432, 5.952], [-6.201, -12.464, 5.945], [-6.508, -6.253, 7.436], [-5.931, -2.076, 7.47], [-2.432, -6.263, 7.534], [-10.23, -10.346, 7.576], [-6.115, -10.373, 7.58], [-2.006, -2.068, 7.613], [-7.99, -3.042, 9.028], [-8.629, -6.743, 9.095], [-4.066, -9.684, 9.166], [-8.2, -10.663, 9.247], [-4.021, -3.287, 9.263], [-4.642, -5.78, 9.234], [-3.143, -0.466, 9.714], [-5.956, -1.994, 10.186], [-8.539, -4.848, 10.604], [-7.367, -8.408, 10.622], [-1.217, -2.067, 10.662], [-3.641, -7.572, 10.679], [-11.289, -10.92, 11.107], [-5.626, -11.752, 11.119], [-9.687, -7.3, 11.476], [-5.899, -6.382, 11.454], [-3.378, -2.648, 11.514], [-8.995, -10.096, 11.568], [-5.166, -9.319, 11.529], [-7.817, -0.753, 11.754], [-6.596, -3.869, 11.752], [-4.178, -0.115, 11.889], [-2.372, -4.948, 11.925], [-9.032, -3.189, 12.988], [-5.6, -1.965, 13.123], [-7.425, -8.189, 13.145], [-3.647, -6.883, 13.142], [-11.18, -9.378, 13.163], [-1.884, -0.808, 13.183], [-6.756, -10.739, 13.226], [-4.602, -4.437, 13.202], [-8.182, -5.672, 13.202], [-10.245, -11.843, 13.318], [-5.17, -8.846, 14.497], [-4.391, -11.28, 14.514], [-5.982, -6.348, 14.504], [-9.716, -7.522, 14.496], [-7.729, -1.234, 14.541], [-3.17, -2.629, 14.534], [-8.929, -9.976, 14.583], [-6.874, -3.817, 14.647], [-2.253, -5.085, 14.672], [-3.956, -0.085, 14.737], [-3.742, -6.947, 15.846], [-8.29, -5.682, 15.869], [-4.584, -4.455, 15.879], [-11.215, -9.422, 15.859], [-7.454, -8.174, 15.862], [-1.661, -0.698, 15.877], [-10.411, -11.919, 15.945], [-6.642, -10.667, 15.899], [-9.15, -3.178, 15.782], [-5.425, -1.953, 15.847], [-9.755, -7.558, 17.325], [-6.018, -6.315, 17.345], [-2.273, -5.062, 17.321], [-8.926, -10.045, 17.366], [-5.183, -8.801, 17.352], [-7.696, -1.326, 17.354], [-3.953, -0.077, 17.375], [-4.369, -11.293, 17.352], [-6.87, -3.817, 17.329], [-3.127, -2.571, 17.314], [-7.477, -8.191, 18.679], [-3.729, -6.936, 18.664], [-8.309, -5.699, 18.669], [-6.645, -10.673, 18.703], [-11.214, -9.427, 18.683], [-5.406, -1.95, 18.706], [-1.657, -0.697, 18.675], [-10.387, -11.908, 18.707], [-4.573, -4.447, 18.656], [-9.146, -3.181, 18.649], [-9.759, -7.567, 20.013], [-6.044, -6.326, 20.034], [-2.282, -5.064, 20.004], [-8.932, -10.059, 20.065], [-5.195, -8.805, 20.046], [-7.664, -1.31, 20.05], [-3.948, -0.078, 20.06], [-4.343, -11.289, 20.054], [-6.87, -3.826, 20.011], [-3.116, -2.565, 20.0], [-7.537, -8.199, 21.585], [-3.698, -6.921, 21.502], [-8.356, -5.716, 21.542], [-6.656, -10.664, 21.559], [-11.18, -9.438, 21.54], [-5.392, -1.945, 21.576], [-1.66, -0.697, 21.504], [-10.331, -11.925, 21.654], [-4.574, -4.42, 21.46], [-9.145, -3.2, 21.453]]}, "structure_relaxed_in_r2scan": {"lattice_angstrom": [[-8.311, 0.0, 0.0], [-4.156, -12.467, 0.0], [-1.632, -5.54, 39.007]], "species": ["V", "V", "V", "V", "V", "V", "V", "V", "V", "V", "Pt", "Pt", "Pt", "Pt", "Pt", "Pt", "Pt", "Pt", "Pt", "Pt", "Al", "Pt", "Al", "Al", "Al", "Al", "Al", "As", "As", "Pt", "As", "Pt", "Pt", "Pt", "As", "As", "As", "In", "In", "In", "In", "In", "In", "As", "As", "As", "As", "As", "As", "Al", "Al", "Al", "Al", "Al", "Al", "As", "As", "As", "As", "As", "As", "In", "In", "In", "In", "In", "In", "As", "As", "As", "As", "As", "As", "Al", "Al", "Al", "Al", "Al", "Al", "As", "As", "As", "As", "As", "As", "In", "In", "In", "In", "In", "In", "As", "As", "As", "As", "As", "As", "Al", "Al", "Al", "Al", "Al", "Al", "As", "As", "As", "As", "As", "As", "In", "In", "In", "In", "In", "In", "As", "As", "As", "As", "As", "As", "Pt", "Pt", "Pt", "Al", "Al", "Al", "Al", "Al", "Pt", "Pt", "Pt", "Pt", "Pt", "Pt", "Al", "Al", "Al", "Pt", "Pt", "Pt", "Pt", "Pt", "Pt", "Pt", "Pt", "Pt", "Pt", "V", "V", "V", "V", "V", "V", "V", "V", "V", "V", "Pt", "Pt", "Pt", "Pt", "Pt", "Pt", "Pt", "Pt", "Pt", "Pt", "Pt", "Pt", "Pt", "Pt", "Pt", "Pt", "Pt", "Pt", "Pt", "Pt", "V", "V", "V", "V", "V", "V", "V", "V", "V", "V", "Pt", "Pt", "Pt", "Pt", "Pt", "Pt", "Pt", "Pt", "Pt", "Pt", "Pt", "Pt", "Pt", "Pt", "Pt", "Pt", "Pt", "Pt", "Pt", "Pt"], "cartesian_positions_angstrom": [[-9.461, -10.845, -16.375], [-3.57, -3.23, -16.356], [-6.447, -6.91, -16.265], [-4.88, -11.954, -16.274], [-2.762, -5.832, -16.292], [-4.407, -0.782, -16.327], [-8.196, -2.056, -16.224], [-5.578, -9.565, -16.282], [-10.268, -8.209, -16.21], [-7.319, -4.49, -16.015], [-2.238, -1.417, -14.803], [-7.307, -11.365, -14.86], [-11.604, -10.071, -14.872], [-4.817, -5.003, -14.771], [-4.238, -7.586, -14.742], [-8.752, -6.512, -14.584], [-5.533, -2.466, -14.715], [-1.628, -4.091, -14.801], [-7.049, -0.208, -14.752], [-6.948, -8.64, -14.337], [-9.114, -9.679, -13.996], [-8.034, -2.495, -13.674], [-4.676, -0.373, -13.619], [-5.382, -10.631, -13.553], [-6.39, -6.394, -13.454], [-2.648, -6.051, -13.373], [-3.505, -3.117, -13.469], [-8.309, -4.648, -12.646], [-3.81, -8.796, -12.592], [-10.531, -11.02, -12.494], [-8.174, -0.421, -12.402], [-5.759, -4.3, -12.208], [-2.372, -0.037, -12.243], [-9.816, -8.184, -12.032], [-7.327, -8.315, -11.755], [-3.317, -4.318, -11.406], [-8.96, -12.511, -11.205], [-6.353, -10.529, -10.4], [-6.241, -6.088, -10.29], [-6.145, -2.351, -10.379], [-2.208, -1.93, -10.271], [-10.384, -6.442, -10.118], [-10.218, -10.034, -10.02], [-8.297, -2.088, -8.777], [-4.208, -10.379, -8.743], [-8.272, -6.157, -8.582], [-4.217, -6.335, -8.577], [-8.175, -10.35, -8.45], [-4.197, -2.114, -8.514], [-8.272, -8.246, -7.202], [-8.309, -4.079, -7.274], [-4.199, -8.386, -7.252], [-4.129, -4.205, -7.243], [-4.186, -0.026, -7.203], [0.001, -0.009, -7.373], [-10.401, -8.313, -5.912], [-2.057, -4.162, -5.892], [-6.222, -8.306, -5.852], [-6.23, -4.151, -5.903], [-10.442, -12.465, -5.907], [-6.207, -12.472, -5.921], [-10.389, -10.389, -4.298], [-2.078, -6.233, -4.298], [-6.233, -10.389, -4.298], [-6.233, -6.233, -4.298], [-6.233, -2.078, -4.298], [-2.078, -2.078, -4.298], [-8.311, -10.389, -2.695], [-8.311, -6.233, -2.695], [-4.156, -10.389, -2.695], [-4.156, -6.233, -2.695], [-4.156, -2.078, -2.695], [-8.311, -2.078, -2.695], [-8.311, -8.311, -1.348], [-8.311, -4.156, -1.348], [-4.156, -8.311, -1.348], [-4.156, -4.156, -1.348], [-4.156, 0.0, -1.348], [0.0, 0.0, -1.348], [-10.389, -8.311, 0.0], [-2.078, -4.156, 0.0], [-6.233, -8.311, 0.0], [-6.233, -4.156, 0.0], [-10.389, -12.467, 0.0], [-6.233, -12.467, 0.0], [-10.389, -10.389, 1.603], [-2.078, -6.233, 1.603], [-6.233, -10.389, 1.603], [-6.233, -6.233, 1.603], [-6.233, -2.078, 1.603], [-2.078, -2.078, 1.603], [-8.311, -10.389, 3.206], [-8.311, -6.233, 3.206], [-4.156, -10.389, 3.206], [-4.156, -6.233, 3.206], [-4.156, -2.078, 3.206], [-8.311, -2.078, 3.206], [-8.311, -8.311, 4.554], [-8.311, -4.156, 4.554], [-4.156, -8.311, 4.554], [-4.156, -4.156, 4.554], [-4.156, 0.0, 4.554], [0.0, 0.0, 4.554], [-10.39, -8.354, 5.888], [-2.048, -4.116, 5.875], [-6.234, -8.328, 5.882], [-6.228, -4.123, 5.867], [-10.398, -12.424, 5.953], [-6.211, -12.442, 5.988], [-6.32, -6.218, 7.424], [-6.069, -2.069, 7.488], [-2.113, -6.236, 7.411], [-10.265, -10.356, 7.606], [-6.111, -10.318, 7.61], [-2.037, -2.096, 7.615], [-8.108, -2.933, 9.118], [-8.362, -6.684, 9.058], [-4.064, -9.606, 9.191], [-8.209, -10.644, 9.251], [-3.981, -3.273, 9.23], [-4.22, -5.784, 8.937], [-3.226, -0.416, 9.834], [-5.963, -1.996, 10.175], [-8.499, -4.86, 10.65], [-7.424, -8.359, 10.679], [-1.299, -1.996, 10.78], [-3.757, -7.438, 10.723], [-11.311, -10.861, 11.152], [-5.644, -11.715, 11.209], [-9.754, -7.336, 11.562], [-6.004, -6.378, 11.752], [-3.437, -2.689, 11.517], [-8.978, -10.108, 11.591], [-5.23, -9.257, 11.584], [-7.79, -0.729, 11.722], [-6.598, -3.826, 11.826], [-4.148, -0.142, 12.04], [-2.347, -4.932, 11.995], [-8.933, -3.168, 12.986], [-5.595, -1.954, 13.208], [-7.535, -8.219, 13.235], [-3.665, -6.876, 13.198], [-11.258, -9.392, 13.221], [-1.843, -0.825, 13.238], [-6.764, -10.747, 13.278], [-4.603, -4.423, 13.26], [-8.306, -5.697, 13.268], [-10.269, -11.828, 13.352], [-5.216, -8.865, 14.538], [-4.416, -11.3, 14.563], [-6.022, -6.35, 14.505], [-9.759, -7.558, 14.549], [-7.718, -1.244, 14.572], [-3.221, -2.587, 14.587], [-8.968, -9.99, 14.638], [-6.886, -3.864, 14.691], [-2.296, -5.093, 14.74], [-3.971, -0.091, 14.794], [-3.781, -6.958, 15.882], [-8.328, -5.684, 15.926], [-4.607, -4.463, 15.925], [-11.255, -9.444, 15.899], [-7.483, -8.184, 15.927], [-1.671, -0.701, 15.926], [-10.439, -11.942, 15.995], [-6.66, -10.677, 15.943], [-9.179, -3.185, 15.784], [-5.447, -1.966, 15.916], [-9.797, -7.568, 17.336], [-6.042, -6.322, 17.372], [-2.304, -5.065, 17.347], [-8.96, -10.053, 17.386], [-5.21, -8.808, 17.367], [-7.733, -1.342, 17.406], [-3.973, -0.087, 17.411], [-4.394, -11.307, 17.38], [-6.904, -3.826, 17.348], [-3.14, -2.578, 17.352], [-7.504, -8.204, 18.676], [-3.76, -6.936, 18.679], [-8.33, -5.714, 18.696], [-6.684, -10.678, 18.726], [-11.245, -9.435, 18.698], [-5.435, -1.962, 18.723], [-1.673, -0.705, 18.705], [-10.426, -11.918, 18.717], [-4.595, -4.447, 18.683], [-9.183, -3.191, 18.679], [-9.781, -7.573, 20.014], [-6.082, -6.329, 20.053], [-2.314, -5.072, 20.029], [-8.969, -10.07, 20.074], [-5.223, -8.81, 20.048], [-7.644, -1.312, 20.11], [-4.002, -0.097, 20.105], [-4.375, -11.3, 20.072], [-6.872, -3.819, 20.028], [-3.159, -2.568, 20.04], [-7.561, -8.204, 21.57], [-3.743, -6.936, 21.485], [-8.378, -5.721, 21.531], [-6.688, -10.664, 21.53], [-11.214, -9.439, 21.509], [-5.41, -1.942, 21.732], [-1.691, -0.702, 21.522], [-10.371, -11.925, 21.665], [-4.603, -4.421, 21.471], [-9.16, -3.206, 21.455]]}}, {"contact_face": "(103)", "contact_strains_percent": [3.2, 0.5], "area_angstrom2": 69.1, "formula": "Al16As29In17Pt41V19", "electron_barrier_eV": 0.6, "hole_barrier_eV": 0.76, "interface_energy_J_per_m2": 0.76, "rough_electron_barriers_at_the_semiconductors_upper_and_lower_faces_from_the_field_in_its_middle_eV": [0.8, 0.4], "depth_of_the_deepest_atom_whose_bonding_differs_from_the_bulks_angstrom": 5.9, "k_mesh": [4, 4, 1], "largest_force_eV_per_angstrom": 0.082, "relaxation_settled": true, "thickest_mixed_layer_angstrom": 1.8, "contact_atoms": 60, "contact_atoms_over_3.6_angstrom_from_the_semiconductors": 33, "structure_from_the_learned_potential": {"lattice_angstrom": [[8.311, 0.0, 0.0], [0.0, 8.311, 0.0], [-0.636, -0.547, 34.857]], "species": ["V", "V", "Pt", "Pt", "Pt", "Pt", "Pt", "V", "Pt", "V", "V", "V", "Pt", "Pt", "Pt", "Pt", "Pt", "Pt", "As", "As", "In", "In", "In", "In", "As", "As", "As", "As", "In", "Al", "Al", "Al", "Al", "As", "As", "As", "As", "In", "In", "In", "In", "As", "As", "As", "As", "Al", "Al", "Al", "Al", "As", "As", "As", "As", "In", "In", "In", "In", "As", "As", "As", "As", "Al", "Al", "Al", "Al", "As", "As", "As", "As", "In", "In", "In", "In", "As", "Pt", "As", "As", "Pt", "Pt", "Pt", "Pt", "Al", "Al", "Al", "V", "Al", "Pt", "Pt", "Pt", "Pt", "Pt", "Pt", "V", "V", "V", "Pt", "Pt", "Pt", "V", "V", "V", "Pt", "Pt", "Pt", "Pt", "Pt", "Pt", "V", "V", "V", "Pt", "Pt", "Pt", "Pt", "Pt", "Pt", "V", "V", "V", "Pt", "Pt", "Pt"], "cartesian_positions_angstrom": [[0.787, 4.414, -14.836], [3.571, 1.634, -14.794], [6.334, 4.412, -14.804], [0.766, 7.179, -14.788], [3.52, 4.376, -14.785], [6.292, 1.628, -14.774], [0.819, 1.638, -14.79], [6.334, 7.21, -14.817], [3.575, 7.232, -14.744], [7.79, 3.06, -13.103], [4.974, 5.789, -13.076], [2.158, 0.301, -13.01], [7.69, 5.816, -12.97], [4.968, 0.206, -12.839], [2.08, 2.938, -12.835], [2.212, 5.83, -12.809], [7.753, 0.432, -12.76], [4.97, 3.071, -12.749], [3.361, 4.291, -11.294], [6.556, 4.428, -11.339], [0.62, 7.138, -10.988], [3.64, 7.336, -10.904], [6.191, 1.526, -10.714], [1.962, 1.718, -10.391], [4.182, 1.954, -8.804], [8.199, 2.005, -8.783], [0.321, 6.279, -8.492], [3.767, 6.281, -8.442], [6.186, 5.836, -9.106], [0.025, 0.09, -7.226], [0.059, 4.009, -7.322], [4.158, 8.4, -7.198], [4.098, 3.965, -7.338], [6.25, 0.009, -5.896], [6.232, 4.161, -6.005], [2.081, 0.032, -5.868], [2.083, 4.114, -5.917], [6.233, 6.233, -4.298], [6.233, 2.078, -4.298], [2.078, 6.233, -4.298], [2.078, 2.078, -4.298], [0.0, 6.233, -2.695], [0.0, 2.078, -2.695], [4.156, 6.233, -2.695], [4.156, 2.078, -2.695], [0.0, 0.0, -1.348], [0.0, 4.156, -1.348], [4.156, 8.311, -1.348], [4.156, 4.156, -1.348], [6.233, 0.0, 0.0], [6.233, 4.156, 0.0], [2.078, 0.0, 0.0], [2.078, 4.156, 0.0], [6.233, 6.233, 1.603], [6.233, 2.078, 1.603], [2.078, 6.233, 1.603], [2.078, 2.078, 1.603], [0.0, 6.233, 3.206], [0.0, 2.078, 3.206], [4.156, 6.233, 3.206], [4.156, 2.078, 3.206], [0.0, 0.0, 4.554], [0.0, 4.156, 4.554], [4.156, 8.311, 4.554], [4.156, 4.156, 4.554], [6.234, 0.118, 5.887], [6.222, 3.891, 5.898], [2.077, 0.039, 5.928], [2.098, 3.799, 5.915], [1.862, 6.064, 7.154], [6.273, 6.147, 7.105], [5.96, 1.799, 7.941], [2.589, 1.631, 8.004], [4.14, 6.396, 8.57], [2.962, 4.212, 8.918], [8.099, 3.405, 8.759], [8.213, 6.886, 8.926], [4.445, 1.988, 10.17], [7.135, 5.186, 10.386], [1.437, 2.354, 10.347], [6.68, -0.051, 10.388], [1.344, 5.053, 10.54], [4.187, -0.461, 10.596], [4.355, 5.027, 10.705], [7.022, 2.399, 10.647], [1.254, -0.202, 10.701], [2.647, 6.443, 12.101], [5.575, 3.681, 12.282], [5.57, 6.58, 12.361], [8.41, 3.764, 12.414], [8.299, 0.995, 12.4], [2.91, 0.987, 12.326], [8.208, 6.491, 12.576], [2.778, 3.62, 12.549], [5.576, 0.996, 12.597], [4.18, 2.39, 14.284], [6.96, -0.413, 14.304], [1.431, 5.148, 14.256], [6.975, 5.146, 14.352], [1.443, 2.385, 14.341], [4.225, -0.37, 14.315], [1.504, -0.376, 14.291], [4.206, 5.209, 14.278], [6.973, 2.417, 14.374], [2.834, 1.005, 16.192], [5.582, 6.543, 16.201], [8.379, 3.782, 16.209], [5.624, 3.834, 16.23], [8.418, 1.036, 16.23], [2.864, 6.584, 16.216], [8.437, 6.597, 16.247], [2.881, 3.85, 16.255], [5.633, 1.049, 16.27], [1.491, -0.354, 18.107], [4.234, 5.211, 18.132], [7.024, 2.417, 18.113], [4.253, 2.44, 18.138], [7.03, -0.331, 18.124], [1.487, 5.207, 18.155], [7.072, 5.264, 18.168], [1.542, 2.469, 18.167], [4.299, -0.287, 18.186]]}, "structure_relaxed_in_r2scan": {"lattice_angstrom": [[8.311, 0.0, 0.0], [0.0, 8.311, 0.0], [-0.645, -0.547, 34.852]], "species": ["V", "V", "Pt", "Pt", "Pt", "Pt", "Pt", "V", "Pt", "V", "V", "V", "Pt", "Pt", "Pt", "Pt", "Pt", "Pt", "As", "As", "In", "In", "In", "In", "As", "As", "As", "As", "In", "Al", "Al", "Al", "Al", "As", "As", "As", "As", "In", "In", "In", "In", "As", "As", "As", "As", "Al", "Al", "Al", "Al", "As", "As", "As", "As", "In", "In", "In", "In", "As", "As", "As", "As", "Al", "Al", "Al", "Al", "As", "As", "As", "As", "In", "In", "In", "In", "As", "Pt", "As", "As", "Pt", "Pt", "Pt", "Pt", "Al", "Al", "Al", "V", "Al", "Pt", "Pt", "Pt", "Pt", "Pt", "Pt", "V", "V", "V", "Pt", "Pt", "Pt", "V", "V", "V", "Pt", "Pt", "Pt", "Pt", "Pt", "Pt", "V", "V", "V", "Pt", "Pt", "Pt", "Pt", "Pt", "Pt", "V", "V", "V", "Pt", "Pt", "Pt"], "cartesian_positions_angstrom": [[0.785, 4.398, -14.836], [3.57, 1.619, -14.758], [6.33, 4.388, -14.822], [0.752, 7.173, -14.8], [3.535, 4.38, -14.812], [6.31, 1.615, -14.766], [0.812, 1.631, -14.786], [6.316, 7.192, -14.796], [3.574, 7.216, -14.751], [7.807, 3.036, -13.092], [4.981, 5.787, -13.104], [2.158, 0.286, -13.038], [7.698, 5.798, -12.987], [4.967, 0.2, -12.835], [2.088, 2.966, -12.867], [2.189, 5.809, -12.861], [7.755, 0.392, -12.769], [4.966, 3.057, -12.801], [3.379, 4.306, -11.301], [6.566, 4.42, -11.355], [0.641, 7.125, -10.993], [3.619, 7.344, -10.908], [6.207, 1.503, -10.72], [1.973, 1.729, -10.434], [4.183, 1.976, -8.796], [8.202, 2.0, -8.788], [0.322, 6.28, -8.494], [3.781, 6.303, -8.437], [6.19, 5.885, -9.198], [0.019, 0.091, -7.228], [0.038, 4.01, -7.323], [4.158, 8.415, -7.192], [4.099, 3.985, -7.331], [6.251, 0.008, -5.884], [6.224, 4.156, -5.98], [2.077, 0.031, -5.86], [2.072, 4.12, -5.914], [6.233, 6.233, -4.298], [6.233, 2.078, -4.298], [2.078, 6.233, -4.298], [2.078, 2.078, -4.298], [0.0, 6.233, -2.695], [0.0, 2.078, -2.695], [4.156, 6.233, -2.695], [4.156, 2.078, -2.695], [0.0, 0.0, -1.348], [0.0, 4.156, -1.348], [4.156, 8.311, -1.348], [4.156, 4.156, -1.348], [6.233, 0.0, 0.0], [6.233, 4.156, 0.0], [2.078, 0.0, 0.0], [2.078, 4.156, 0.0], [6.233, 6.233, 1.603], [6.233, 2.078, 1.603], [2.078, 6.233, 1.603], [2.078, 2.078, 1.603], [0.0, 6.233, 3.206], [0.0, 2.078, 3.206], [4.156, 6.233, 3.206], [4.156, 2.078, 3.206], [0.0, 0.0, 4.554], [0.0, 4.156, 4.554], [4.156, 8.311, 4.554], [4.156, 4.156, 4.554], [6.229, 0.156, 5.889], [6.219, 3.908, 5.897], [2.074, 0.054, 5.937], [2.091, 3.792, 5.897], [1.888, 6.055, 7.152], [6.274, 6.175, 7.112], [5.872, 1.92, 7.912], [2.625, 1.633, 8.034], [4.147, 6.433, 8.586], [3.01, 4.214, 8.935], [8.08, 3.362, 8.778], [8.221, 6.865, 8.904], [4.454, 2.015, 10.228], [7.157, 5.169, 10.399], [1.463, 2.359, 10.383], [6.768, -0.145, 10.46], [1.378, 5.04, 10.542], [4.222, -0.435, 10.604], [4.38, 5.053, 10.726], [7.029, 2.345, 10.67], [1.281, -0.184, 10.674], [2.67, 6.463, 12.106], [5.603, 3.689, 12.302], [5.578, 6.584, 12.398], [8.425, 3.764, 12.434], [8.336, 0.998, 12.43], [2.919, 0.991, 12.379], [8.243, 6.512, 12.559], [2.793, 3.655, 12.563], [5.589, 1.004, 12.602], [4.191, 2.392, 14.286], [6.98, -0.403, 14.298], [1.447, 5.162, 14.276], [7.005, 5.154, 14.325], [1.44, 2.392, 14.33], [4.243, -0.354, 14.316], [1.503, -0.386, 14.3], [4.214, 5.194, 14.283], [6.97, 2.422, 14.378], [2.847, 1.009, 16.192], [5.595, 6.553, 16.193], [8.391, 3.787, 16.204], [5.618, 3.822, 16.232], [8.429, 1.031, 16.224], [2.862, 6.57, 16.228], [8.424, 6.584, 16.245], [2.888, 3.832, 16.253], [5.63, 1.032, 16.266], [1.495, -0.354, 18.1], [4.243, 5.222, 18.115], [7.038, 2.411, 18.096], [4.258, 2.432, 18.151], [7.032, -0.337, 18.118], [1.482, 5.202, 18.148], [7.046, 5.242, 18.169], [1.534, 2.452, 18.156], [4.292, -0.296, 18.194]]}}], "notes_on_the_results": {"notes": ["in all of its cells the two crystals have mixed, so the interface isn't abrupt: the barrier there is that of the mixed layer found, and not of the contact's own crystal and face, and the interface energy includes the heat of that reaction, as far as this thin cell and short search let it go", "the search could add or remove atoms at the chemical potentials given, as if from a reservoir, and the interface energy includes what that gained; had the two crystals been their only source, with pure elements left over or the alloy's proportions shifted, the same cells would give 1.29 J/m², or less if those elements reacted in turn", "along (001) this ordered alloy is a stack of pure planes, and the search tried only three of each face's four endings, so which parent compound's layer meets the contact, and a surplus of up to a plane, may come from that limit or from only a slight preference"]}, "run_times": ["structure search with the learned potential PET-MAD, 4 runs (122 to 211 atoms): 742 to 1,221 s each on 16 vCPUs (AMD EPYC).", "r²SCAN relaxation in our DFT code, 2 runs (208 to 211 atoms): 387 to 647 s each on 60 vCPUs (AMD EPYC, Intel Xeon).", "r²SCAN single point in our DFT code (211 atoms): 520 s on 60 vCPUs (AMD EPYC).", "r²SCAN single point in our DFT code (208 atoms): 219 s on 60 vCPUs (Intel Xeon).", "r²SCAN relaxation in our DFT code (122 atoms): 152 s on 16 vCPUs (Intel Xeon).", "r²SCAN single point in our DFT code (122 atoms): 400 s on 16 vCPUs (Intel Xeon)."]}